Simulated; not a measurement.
{"formula": "ZrFeCoGe2", "space_group": "I-4m2", "property": "altermagnetism and spin splitting", "method": {"name": "r²SCAN", "program": "dft", "known_error": "Its classing of a given order agreed with a second analysis for all 137 antiferromagnets in our tests, so it is as sure as the calculated order and structure."}, "notes": ["The remaining notes are on the crystal's structure and ground state.", "r²SCAN puts the magnetic metals Cr, Fe and Co too low in energy beside many of their compounds, so one that has been made can seem unstable, most of all where that element is among its competing phases.", "r²SCAN can give a metal moments that are too large, or that the real one lacks, and can choose the wrong order."], "values": {"is_altermagnet": false, "largest_spin_moment_within_a_sphere_μB": 2.75}, "structure": {"cell": {"a": 3.764, "c": 10.661}, "sites": [["Zr", "2a", 0, 0, 0], ["Fe", "2c", 0, 0.5, 0.25], ["Co", "2d", 0, 0.5, 0.75], ["Ge", "4e", 0, 0, 0.3873]], "relaxed_in": "r²SCAN", "starting_structure": "a calculated one from the Alexandria database"}, "ground_state": {"method": "r²SCAN", "program": "dft", "energy_above_hull_meV_per_atom": 124, "magnetic_order": "antiferromagnetic"}, "notes_on_the_results": {"notes": ["In the calculated order, spins are parallel out to 3.76 Å, and opposed in all of the Co–Fe pairs at 5.33 Å and in none at 5.95 Å. The real crystal's pattern can be another.", "It isn't an altermagnet, since a translation takes one spin's atoms to the other's, which makes the two spins' bands the same at every k-point. None of the orders that were searched is one."]}}